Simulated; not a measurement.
{"material": "amorphous SiO₂/largely crystalline HfO₂ with an oxide layer of 50% Dy and 50% Ga", "family": "dipole layers between amorphous silica and largely crystalline hafnia", "design": {"dopant": "Ga", "codopant": "Dy", "share": 50}, "added_cations_1e14_per_cm2": {"Dy": 3.63, "Ga": 3.63}, "method": "Learned potentials made this structure. NEP89 quenched the two films, and PET-MAD relaxed them, and then, with every mass set to 25 u, melted the middle of the stack at 5000 K, held it at 3200 K for 4.5 ps, cooled it to 1400 K in 9 ps and then to 100 K, and relaxed it. r²SCAN in our DFT code at 500 eV (PAW, Γ point, dipole correction) then relaxed it for up to 12 steps, towards 0.12 eV/Å. Atoms tagged 0 stayed where the potentials put them, and those tagged 2 moved as one body. The undoped stacks' and crystalline oxides' values were calculated beforehand in our DFT code, with the same PAW files. A threshold shift is the vacuum step of a blank, which is the same stack with a layer of HfO₂, less this stack's. The learned potential is poor for open 4f shells, so it melted Y in place of Dy, and only the DFT relaxation tells the two apart. There Dy is trivalent, with its 4f electrons held in the core, so their levels are left out of the gap.", "check_against_measurements": "This method missed its check: for six elements, differences between mean shifts were 0.32 V off, where 0.25 was allowed and predicting no change gives 0.44. That supports a large change's direction, and not its size. The other quantities are unchecked. Measured with Dy alone, in other stacks: about −0.25 V from a 1 nm cap, of which an unknown share reached the interface (Van Elshocht et al., Journal of Vacuum Science and Technology B 27, 209, 2009). No measured shift was compared for Ga.", "limits": "There is no silicon channel, gate metal or fixed charge, and the layer was put at the interface by hand. The potentials have no explicit long-range electrostatics. PET-MAD's energies favour large dipoles more than r²SCAN's do, so it probably exaggerates differences between layers. The slab's free faces can set its gap. The melt's height is fixed by an assumed volume for each oxide, which the added thickness mostly repeats.", "note": "This is one small glass. Its step scatters from glass to glass by 0.6 to 1.2 V, depending on the layer, so only the mean of many is a prediction. A state's shares are as our DFT code divides it among the atoms, and another division would give other shares.", "caution": "Some of these results are doubtful; see the notes after them.", "zero_of_the_shifts": "The blank only adds HfO₂ to HfO₂, which should shift nothing, yet its vacuum step lies 0.26 ± 0.05 V from that of the stack with no layer, for an unknown cause. So the zero of these shifts is unsure by about that much, and those from the blank were mostly more negative than the measured ones. This layer's mean shift is negative from the blank and positive from the stack with no layer, so the calculation doesn't show which way it moves a threshold.", "threshold_shift_of_all_cells_V": {"mean": -0.204, "standard_error": 0.069, "cells": 127, "mean_from_the_stack_with_no_layer": 0.061}, "r2SCAN": {"vacuum_step_hafnia_less_silica_eV": -1.534, "slab_gap_eV": 4.184, "highest_filled_state_shares": {"Si": 0.01, "O": 0.94, "Hf": 0.02, "Dy": 0.02, "Ga": 0.01}, "lowest_empty_state_shares": {"Si": 0.0, "O": 0.43, "Hf": 0.55, "Dy": 0.0, "Ga": 0.01}, "threshold_shift_V": 0.138, "largest_force_left_eV_per_angstrom": 0.037, "dopants": {"Dy": {"effective_coordination_number": 4.65, "oxygen_bond_angstrom": 2.245, "share_of_its_oxygens_on_Si": 0.57, "share_of_its_oxygens_on_Hf": 0.36}, "Ga": {"effective_coordination_number": 4.04, "oxygen_bond_angstrom": 1.851, "share_of_its_oxygens_on_Si": 0.19, "share_of_its_oxygens_on_Hf": 0.75}}, "Si_O_Si_bridges": 42, "oxygens_on_one_Si": 12, "O_O_bonds": 0}, "structure_from_the_learned_potentials": {"cell_angstrom": [10.5, 10.5, 29.0], "elements": "Si O O Si O O O O O O O O O O Si O O O O Si O Si O Si O O O Si O O Si O Si Si O O O O O Si O O Si Si Si Si Si O O O O O O Si Si O O O Si Si Si Si O O O O O O Si Si O O O O Hf O O Hf Hf O O Hf O O O O O Hf Hf O O Hf Hf O O Hf O O O O O Hf O O O Hf Hf Hf O O Hf O O O Hf O O O O O O O O Hf O Hf Hf Hf Hf O O O O O O O O Hf Hf Hf Hf O O O Dy Ga Ga O Dy O O O O Ga O Dy O O O Ga O Dy O O", "tags": "10011111001101001000000010101101100110010001010000011001001111001111100122122122222111111222112121112121222112121222112211221121211122121222111111111111111111111111", "positions_angstrom": [[5.45, 5.021, 9.985], [6.033, 1.217, 6.414], [3.886, 8.082, 8.73], [5.043, 6.32, 12.593], [1.36, 9.663, 11.784], [9.843, 7.932, 10.933], [10.033, 0.064, 10.157], [6.901, 4.412, 10.298], [4.447, 2.524, 8.14], [1.002, 2.716, 5.377], [1.012, 6.345, 12.134], [8.272, 3.268, 12.218], [8.086, 0.843, 8.1], [1.6, 7.603, 9.879], [3.244, 1.565, 8.67], [6.092, 9.52, 7.946], [3.487, 6.18, 13.106], [9.304, 9.105, 8.148], [6.905, 5.936, 6.142], [1.547, 9.244, 5.981], [5.449, 5.414, 8.393], [9.769, 4.477, 8.61], [0.288, 3.91, 7.509], [2.596, 6.413, 6.104], [8.839, 4.567, 14.562], [10.462, 9.365, 5.702], [6.955, 1.752, 10.552], [6.982, 0.121, 7.116], [5.211, 6.313, 10.959], [4.358, 3.94, 10.47], [2.14, 1.703, 5.992], [5.51, 7.796, 13.156], [6.516, 0.233, 10.952], [4.805, 9.402, 8.917], [7.857, 9.764, 6.048], [9.037, 3.308, 9.529], [1.997, 7.838, 14.292], [8.753, 5.523, 7.919], [1.642, 5.239, 5.506], [3.474, 2.863, 11.286], [5.622, 3.816, 6.241], [9.032, 7.354, 6.085], [8.516, 5.862, 6.355], [8.864, 3.112, 13.748], [4.952, 2.414, 6.59], [10.328, 9.482, 11.392], [9.152, 8.893, 6.513], [4.192, 6.049, 6.084], [2.104, 0.169, 5.44], [2.278, 7.878, 5.399], [9.487, 4.816, 5.494], [2.768, 1.953, 10.139], [9.519, 9.694, 12.796], [5.515, 5.344, 6.757], [2.284, 7.912, 8.481], [5.221, 9.915, 10.406], [2.138, 6.531, 7.659], [2.01, 1.713, 7.628], [8.796, 10.259, 9.171], [1.922, 6.406, 13.482], [0.456, 6.752, 10.652], [7.837, 3.163, 10.669], [3.814, 0.082, 8.508], [1.738, 9.137, 7.584], [10.496, 5.466, 9.768], [10.358, 2.577, 13.521], [7.698, 9.792, 10.332], [6.279, 0.086, 12.597], [4.818, 0.779, 13.312], [0.465, 4.179, 5.919], [3.65, 2.209, 5.642], [5.381, 1.497, 14.62], [7.361, 10.098, 23.557], [2.113, 3.087, 23.574], [7.81, 7.981, 19.507], [2.113, 10.091, 23.562], [4.556, 6.584, 23.623], [2.54, 8.284, 19.457], [5.985, 3.087, 22.083], [9.8, 3.09, 23.62], [7.36, 3.094, 23.55], [0.74, 10.092, 22.09], [9.802, 6.594, 23.614], [0.923, 4.704, 17.802], [1.323, 1.465, 17.88], [8.714, 3.182, 19.786], [6.232, 2.96, 19.918], [6.874, 0.814, 15.722], [7.632, 4.835, 19.344], [2.113, 6.594, 23.573], [4.556, 3.082, 23.618], [0.742, 3.093, 22.099], [1.962, 4.984, 19.489], [0.967, 10.137, 19.903], [10.126, 4.841, 21.805], [5.078, 10.279, 18.242], [2.149, 8.339, 21.61], [9.324, 1.108, 18.471], [8.823, 6.375, 19.703], [4.329, 8.402, 18.274], [7.397, 8.341, 21.605], [10.212, 5.121, 16.089], [10.124, 8.343, 21.799], [0.934, 3.07, 19.967], [2.152, 4.844, 21.617], [8.655, 8.342, 23.187], [3.405, 1.334, 23.196], [7.65, 1.415, 19.498], [1.129, 6.724, 20.043], [7.399, 4.849, 21.601], [2.502, 1.464, 19.515], [4.556, 10.084, 23.621], [8.751, 4.515, 17.588], [9.802, 10.092, 23.613], [8.652, 1.342, 23.184], [7.396, 1.342, 21.599], [7.966, 2.145, 14.694], [6.223, 6.541, 19.906], [10.124, 1.345, 21.8], [4.869, 1.335, 21.799], [6.995, 7.469, 17.681], [6.686, 1.271, 17.697], [4.874, 4.838, 21.808], [3.405, 8.334, 23.196], [5.907, 4.587, 17.881], [5.132, 6.584, 17.996], [8.652, 4.841, 23.188], [0.192, 9.976, 17.957], [5.987, 10.088, 22.088], [4.136, 1.575, 18.096], [6.544, 10.067, 19.766], [3.42, 6.247, 19.021], [2.149, 1.346, 21.611], [4.873, 8.335, 21.805], [3.373, 3.428, 19.525], [7.362, 6.593, 23.566], [10.332, 2.952, 16.269], [0.743, 6.592, 22.096], [5.991, 6.588, 22.093], [3.408, 4.835, 23.201], [10.162, 3.009, 18.325], [7.525, 7.164, 14.891], [0.466, 10.387, 15.928], [5.345, 9.844, 16.282], [6.704, 5.254, 15.208], [8.304, 8.051, 16.393], [1.494, 3.332, 13.672], [2.402, 3.624, 12.172], [7.662, 8.685, 13.381], [1.58, 8.587, 17.827], [2.166, 1.862, 14.612], [9.791, 6.968, 16.274], [3.53, 10.212, 19.686], [4.931, 3.176, 18.608], [7.948, 9.67, 15.367], [4.253, 8.272, 14.942], [8.978, 8.951, 18.138], [4.876, 6.455, 16.039], [3.75, 10.124, 13.695], [1.029, 1.635, 15.989], [5.878, 5.151, 13.307], [1.436, 10.035, 13.834], [1.324, 5.143, 14.453], [4.37, 1.824, 12.17]]}, "structure_after_r2SCAN": {"cell_angstrom": [10.5, 10.5, 29.0], "elements": "Si O O Si O O O O O O O O O O Si O O O O Si O Si O Si O O O Si O O Si O Si Si O O O O O Si O O Si Si Si Si Si O O O O O O Si Si O O O Si Si Si Si O O O O O O Si Si O O O O Hf O O Hf Hf O O Hf O O O O O Hf Hf O O Hf Hf O O Hf O O O O O Hf O O O Hf Hf Hf O O Hf O O O Hf O O O O O O O O Hf O Hf Hf Hf Hf O O O O O O O O Hf Hf Hf Hf O O O Dy Ga Ga O Dy O O O O Ga O Dy O O O Ga O Dy O O", "tags": "10011111001101001000000010101101100110010001010000011001001111001111100122122122222111111222112121112121222112121222112211221121211122121222111111111111111111111111", "positions_angstrom": [[5.59, 5.067, 9.948], [6.033, 1.217, 6.414], [3.886, 8.082, 8.73], [5.248, 6.436, 12.443], [1.609, 9.67, 11.502], [9.882, 8.0, 10.972], [10.144, 0.112, 10.034], [7.058, 4.494, 10.237], [4.447, 2.524, 8.14], [1.002, 2.716, 5.377], [1.091, 6.394, 12.097], [8.404, 3.275, 12.098], [8.086, 0.843, 8.1], [1.563, 7.596, 9.844], [3.244, 1.565, 8.67], [6.092, 9.52, 7.946], [3.69, 6.332, 12.923], [9.304, 9.105, 8.148], [6.905, 5.936, 6.142], [1.547, 9.244, 5.981], [5.449, 5.414, 8.393], [9.769, 4.477, 8.61], [0.288, 3.91, 7.509], [2.596, 6.413, 6.104], [9.198, 4.619, 14.32], [10.462, 9.365, 5.702], [6.964, 1.81, 10.461], [6.982, 0.121, 7.116], [5.363, 6.418, 10.817], [4.55, 3.947, 10.389], [2.14, 1.703, 5.992], [5.761, 7.889, 12.998], [6.569, 0.297, 10.904], [4.805, 9.402, 8.917], [7.857, 9.764, 6.048], [9.084, 3.246, 9.442], [2.213, 7.949, 14.119], [8.753, 5.523, 7.919], [1.642, 5.239, 5.506], [3.623, 2.934, 11.199], [5.622, 3.816, 6.241], [9.032, 7.354, 6.085], [8.516, 5.862, 6.355], [9.175, 3.16, 13.534], [4.952, 2.414, 6.59], [10.546, 9.564, 11.251], [9.152, 8.893, 6.513], [4.192, 6.049, 6.084], [2.104, 0.169, 5.44], [2.278, 7.878, 5.399], [9.487, 4.816, 5.494], [2.818, 1.999, 10.141], [9.868, 9.87, 12.696], [5.515, 5.344, 6.757], [2.284, 7.912, 8.481], [5.294, 9.937, 10.384], [2.138, 6.531, 7.659], [2.01, 1.713, 7.628], [8.846, 10.291, 9.144], [2.136, 6.514, 13.337], [0.447, 6.764, 10.648], [7.899, 3.176, 10.582], [3.814, 0.082, 8.508], [1.738, 9.137, 7.584], [10.443, 5.469, 9.807], [10.645, 2.648, 13.176], [7.802, 9.856, 10.375], [6.431, 0.176, 12.55], [4.992, 0.91, 13.253], [0.465, 4.179, 5.919], [3.65, 2.209, 5.642], [5.621, 1.675, 14.502], [7.856, 10.144, 23.184], [2.608, 3.133, 23.202], [8.268, 8.03, 19.141], [2.608, 10.138, 23.19], [5.051, 6.63, 23.251], [2.975, 8.33, 19.077], [6.48, 3.133, 21.71], [10.295, 3.137, 23.248], [7.855, 3.14, 23.178], [1.235, 10.138, 21.718], [10.297, 6.64, 23.242], [1.34, 4.775, 17.484], [1.785, 1.5, 17.55], [9.17, 3.229, 19.451], [6.693, 3.01, 19.538], [7.199, 0.836, 15.397], [8.087, 4.882, 18.995], [2.607, 6.64, 23.2], [5.051, 3.128, 23.246], [1.237, 3.139, 21.727], [2.429, 5.031, 19.13], [1.437, 10.16, 19.545], [10.62, 4.888, 21.432], [5.522, 10.309, 17.93], [2.644, 8.386, 21.238], [9.795, 1.164, 18.148], [9.276, 6.427, 19.339], [4.751, 8.442, 17.901], [7.892, 8.387, 21.233], [10.581, 5.222, 15.83], [10.618, 8.389, 21.426], [1.414, 3.112, 19.608], [2.647, 4.89, 21.245], [9.15, 8.388, 22.815], [3.9, 1.38, 22.823], [8.114, 1.457, 19.14], [1.59, 6.774, 19.673], [7.894, 4.896, 21.229], [2.984, 1.52, 19.154], [5.05, 10.13, 23.248], [9.177, 4.556, 17.281], [10.297, 10.138, 23.241], [9.147, 1.388, 22.812], [7.89, 1.389, 21.226], [8.314, 2.205, 14.513], [6.685, 6.585, 19.535], [10.619, 1.391, 21.428], [5.364, 1.381, 21.427], [7.422, 7.546, 17.31], [7.139, 1.267, 17.357], [5.369, 4.884, 21.436], [3.899, 8.38, 22.824], [6.361, 4.639, 17.493], [5.575, 6.634, 17.661], [9.147, 4.888, 22.815], [0.619, 10.014, 17.623], [6.481, 10.134, 21.716], [4.601, 1.612, 17.755], [6.998, 10.111, 19.435], [3.874, 6.296, 18.675], [2.644, 1.393, 21.238], [5.367, 8.382, 21.433], [3.847, 3.486, 19.139], [7.857, 6.639, 23.194], [10.776, 3.031, 15.943], [1.238, 6.639, 21.724], [6.486, 6.634, 21.721], [3.902, 4.881, 22.828], [10.611, 3.067, 18.0], [7.964, 7.166, 14.472], [0.781, 10.475, 15.629], [5.695, 9.894, 15.956], [7.046, 5.308, 14.898], [8.671, 8.109, 15.982], [1.734, 3.434, 13.5], [2.629, 3.833, 12.034], [7.982, 8.712, 13.003], [2.044, 8.653, 17.431], [2.503, 1.936, 14.287], [10.175, 7.073, 15.98], [3.991, 10.252, 19.337], [5.4, 3.222, 18.216], [8.257, 9.687, 15.004], [4.49, 8.356, 14.764], [9.404, 9.032, 17.821], [5.286, 6.525, 15.72], [3.968, 10.212, 13.6], [1.446, 1.685, 15.707], [6.064, 5.216, 13.082], [1.683, 10.099, 13.569], [1.652, 5.227, 14.32], [4.517, 1.891, 12.072]]}, "notes_on_the_results": {"known_limit": "Where our DFT code holds a lanthanide's 4f shell in the core, it uses pslibrary's PAW files with an added f projector. That projector was set by agreement with VASP, so a repeat in VASP isn't wholly independent. "}, "run_times": ["melt and quench of 2 cells with the learned potential PET-MAD, 64 runs (164 atoms): 2,379 to 7,115 s each on 4 vCPUs (AMD EPYC, Intel Xeon).", "r²SCAN relaxation in our DFT code, 128 runs (164 atoms): 133 to 1,207 s each on 16 vCPUs (AMD EPYC, Intel Xeon).", "HSE06 single point in our DFT code, 4 runs (164 atoms): 446 to 975 s each on 16 vCPUs (AMD EPYC, Intel Xeon)."]}